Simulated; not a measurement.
{"formula": "V2Ni", "space_group": "Fmmm", "property": "magnetic ground state among collinear orders", "method": {"name": "r²SCAN", "program": "dft", "known_error": "On metals of V to Ni other than oxides and halides in our tests, it told rightly whether a magnet has a net moment or is an antiferromagnet in 82 of 96, made strong magnets' net moments 14% too large on average, and gave moments to 13 of 22 that have no magnetic order. Its competing phases and elements may have used any of our builds. Put on one zero, their energies agreed within 0.13 meV per atom in nine of ten, but about one magnetic run in fifty ended in another state."}, "values": {"magnetic_order": "none", "kind_of_order_is_decided_in_this_method": true, "net_moment_μB_per_formula_unit": 0.0}, "structure": {"cell": {"a": 3.236, "b": 3.838, "c": 11.72}, "sites": [["V", "8i", 0, 0, 0.3386], ["Ni", "4a", 0, 0, 0]], "relaxed_in": "r²SCAN", "starting_structure": "a calculated one from the Alexandria database"}, "ground_state": {"method": "r²SCAN", "program": "dft", "energy_above_hull_meV_per_atom": 46}, "notes_on_the_results": {"notes": ["No lower state came from starting with parallel or opposed spins."]}}